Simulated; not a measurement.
{"formula": "KO2", "space_group": "Immm", "property": "relaxed structure and ground state", "method": {"name": "r²SCAN", "program": "dft", "in_general": "The crystal is relaxed with density functional theory in a plane-wave PAW code, using r²SCAN, a meta-GGA functional, with spin. DFT starts from a learned potential's guess (PET-MAD or PET-OMat) where that lies near the starting structure, and from the starting structure too where the guess goes far. A few collinear magnetic orders are tried wherever a moment survives, and the relaxation keeps the starting symmetry unless such an order lowers it. All this is at 0 K, for perfectly ordered crystals, without zero-point energy, spin–orbit coupling, a Hubbard U or long-range dispersion forces.", "caveats": ["The ground state's runs didn't search the filling of the open d or f shell, so a state of lower energy, perhaps with a gap, may have been missed."]}, "caution": "Some of these results are doubtful; see the notes after them.", "values": {"volume_Å3_per_atom": 16.8, "density_g_per_cm3": 2.34, "formation_energy_eV_per_atom": -0.946, "cohesive_energy_eV_per_atom": 3.12, "band_gap_eV": 0.05, "least_direct_gap_eV": 0.48, "magnetic_order": "ferromagnetic", "net_spin_moment_μB_per_formula_unit": 1.0, "largest_atomic_spin_moment_μB": 0.32}, "structure": {"cell": {"a": 3.688, "b": 4.07, "c": 6.714}, "sites": [["K", "2a", 0, 0, 0], ["O", "4i", 0, 0, 0.4007]], "relaxed_in": "r²SCAN", "starting_structure": "a measured one from the Crystallography Open Database", "before_relaxation": {"space_group": "I4/mmm", "cell": {"a": 4.033, "c": 6.699}, "sites": [["K", "2a", 0, 0, 0], ["O", "4e", 0, 0, 0.4045]]}}, "measured": ["Measured at an unlisted temperature, in space group I4/mmm: a = 4.033 Å and c = 6.699 Å (Abrahams and Kalnajs, Acta Crystallographica 8, 503, 1955; COD 2310803). The relaxed volume is 7.5% smaller. The relaxed crystal is less symmetric than the measured one: its cell's shape differs by strains of up to 6.3%, and its atoms are displaced by up to 0.03 Å."], "notes_on_the_results": {"notes": ["Relaxed KO₂: space group Immm, 3 atoms in the primitive cell, 16.80 Å³ per atom, 2.34 g/cm³", "The crystal began in space group I4/mmm with 3 atoms in the primitive cell, and lost some of that symmetry.", "Neighbours: K has 10 O (2 at 2.69 and 8 at 2.83 Å). O has 1 O at 1.33 Å and 5 K (1 at 2.69 and 4 at 2.83 Å). The shortest K–K distance is 3.69 Å.", "Formation energy: −0.946 eV per atom, from bcc K (space group Im-3m) and O₂ molecules.", "Cohesive energy: 3.12 eV per atom, from free atoms. The elements' own are K 0.85, O 2.84.", "Magnetism: undecided, since the lowest states are too close to rank with confidence. One has opposed spins and no net moment, and the results here are for another, which is ferromagnetic, with a net moment of 1.00 μB per formula unit (μ₀M = 0.231 T). The moments within atomic spheres, whose radii are about 0.4 of each atom's shortest bond and so grow with it, are O 0.32 μB.", "This is the lowest state found from five collinear starts. On the structure to which parallel spins first relaxed, rougher runs with fewer k-points give the states these energies in meV per O, by the share of O–O pairs that are opposed: half at 3.37 Å and half at 3.86 Å, −8.8; parallel, 0; half at 3.37 Å and all at 3.86 Å, +16.8; all at 3.37 Å and none at 3.86 Å, +57. With each relaxed and with the full k-points, the best other state lies 3.2 meV per O higher. The list leaves out the state without moments, which lies at +151.", "Parallel spins gain 23 meV per O by a distortion that changes the crystal's symmetry, to which an opposed order led, and the comparison allows for that.", "Band gap (r²SCAN): 0.05 eV, indirect, from the zone-boundary point k = (0, 0, 1) to a point near k = (0.5, 0.5, 0.5). Both edges belong to the minority spin. The least direct gap within one spin is 0.48 eV, at a point near k = (0.53, 0, 0.01). Here k is in the reciprocal axes of the conventional cell."]}, "run_times": {"this_calculation": ["r²SCAN single point, 11 runs: from 3 s (3 atoms, 200 k-points, spin-polarised) to 32 s (6 atoms, 2,304 k-points, spin-polarised) on 4 vCPUs, summing to 2.0 min.", "r²SCAN relaxation, 5 runs (spin-polarised): from 6 s (3 atoms, 800 k-points, 6 steps) to 49 s (3 atoms, 4,500 k-points, 5 steps) on 4 vCPUs, summing to 2.2 min.", "r²SCAN single point with band energies, 2 runs (3 atoms, 4,374 k-points, spin-polarised): 29 s (bands at 34 k-points) and 33 s (bands at 1,084 k-points) on 4 vCPUs.", "Together these used 21 vCPU-minutes."]}}